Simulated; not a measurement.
{"formula": "Y2MgIr5B2", "space_group": "P4/mbm", "property": "Mössbauer parameters", "of": {"nucleus": "193Ir"}, "method": {"name": "r²SCAN", "program": "dft", "known_error": "These runs use's own PAW data, which differ from the ground state's."}, "notes": ["Spin–orbit coupling is left out, which can move the gradients at and beside Ir. In our tests it moved some heavy elements' by next to nothing, and Bi's in Bi₂Se₃ by over half.", "Where the asymmetry is near 1, the signs and Vzz's axis say little."], "caution": "Some of these results are doubtful; see the notes after them.", "values": {"sites": {"Ir1": {"isomer_shift_mm_per_s": 0.17, "quadrupole_splitting_mm_per_s": 3.19, "Vzz_1e21_V_per_m2": 18.6, "asymmetry": 0.83, "Vzz_axis": "along c"}, "Ir2": {"isomer_shift_mm_per_s": -0.06, "quadrupole_splitting_mm_per_s": 1.14, "Vzz_1e21_V_per_m2": 6.53, "asymmetry": 0.91, "Vzz_axis": "at right angles to c"}}, "mean_isomer_shift_mm_per_s": -0.02}, "structure": {"cell": {"a": 9.725, "c": 3.093}, "sites": [["Y", "4g", 0.1785, 0.6785, 0], ["Mg", "2a", 0, 0, 0], ["Ir", "2c", 0, 0.5, 0.5], ["Ir", "8j", 0.0681, 0.2245, 0.5], ["B", "4g", 0.3776, 0.8776, 0]], "relaxed_in": "r²SCAN", "starting_structure": "a calculated one from the Alexandria database"}, "ground_state": {"method": "r²SCAN", "program": "dft", "energy_above_hull_meV_per_atom": 25, "magnetic_order": "none"}, "notes_on_the_results": {"notes": ["The parameters are for atoms at rest. Velocities are for the γ ray of 73 keV. The splitting has the sign of eQVzz, for the ground level's tabulated quadrupole moment Q of +751 mb (Stone, IAEA, INDC(NDS)-0833, 2021). A site's number counts its element's sites in the structure's order.", "At Ir2, a coarser mesh of k-points changes the quadrupole splitting by 0.18 mm/s.", "By Löwdin's projections in the DFT code, Ir1's d orbitals hold 7.89 electrons, and dxy + dx²−y² − (dxz + dyz)/2 − dz² is +0.12, with z along the axis of Vzz; Ir2's d orbitals hold 8.06 electrons, and dxy + dx²−y² − (dxz + dyz)/2 − dz² is −0.14, with z along the axis of Vzz. These counts move charge from anions to cations, so they compare only between sites with like neighbours, and to about 0.03 electron. A positive imbalance makes Vzz more positive, but uneven p orbitals, which aren't counted, often outweigh it.", "The isomer shift is against Ir metal, from the density at the nucleus by a straight line that is fitted to the measured shifts of 7 sites. So few sites make the known error itself unsure, and five of them are complex ions, which we calculated in salts of our own choice."]}, "run_times": {"this_property": ["r²SCAN single point with electric field gradients (20 atoms, 650 k-points): 74 s on 4 vCPUs (Intel Xeon).", "r²SCAN single point with electric field gradients on a coarser k-mesh as a check (20 atoms, 288 k-points): 71 s on 4 vCPUs (Intel Xeon).", "r²SCAN single point (20 atoms, 288 k-points): 23 s on 16 vCPUs (Intel Xeon).", "Together these used 16 vCPU-minutes."]}}